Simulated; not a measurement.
{"material": "amorphous Ho₀.₇Al₀.₃O₁.₅ on GaN", "family": "amorphous insulators on GaN and silicon carbide", "design": {"channel": "GaN", "host": "Ho", "guest": "Al", "share": 0.3, "nitrogen": 0}, "what": "band alignment of amorphous Ho₀.₇Al₀.₃O₁.₅ on GaN(0001)", "method": "The line-up is the mean of 10 stacks in r²SCAN, and the insulator's edges are the median of 6 vibrating cells in dielectric-dependent PBE0. All were quenched with the learned potential PET-MAD. The channel's edges are HSE06's, with spin–orbit coupling. The code is our DFT code, but for the channel's lattice and spin–orbit shift and the permittivity, which are VASP's. The interfaces are abrupt, with no interlayer. A stack has a gap if r²SCAN gives it over 0.3 eV at its one k-point. The others are averaged in, and the barriers are unsound if they are the majority. The optical permittivity is from r²SCAN in VASP.", "check_against_measurements": {"summary": "Barriers for holes were compared with 18 photoemission values from three groups, mostly of simple oxides on GaN. A change of insulator within one group's values was 0.63 eV off, against 1.03 eV for predicting no change, but among the metal oxides alone it was hardly better than predicting no change. Barriers for electrons failed the same check (1.6 eV off, no better than no change), and oxynitrides, the interface's own dipole and the other properties are unchecked.", "properties": {"barrier for holes": {"bar": "missed, with an error in a change of 0.63 eV, where 0.5 was allowed and predicting no change gives 1.03", "least_change_taken_as_resolved": "0.65 eV"}}, "failed": {"barrier for electrons": "an error in a change of 1.63 eV, against a bar of 0.50 and 1.60 for predicting no change"}}, "known_limit": "Against 12 measured cases on GaN and SiC, ten of this method's conduction edges were within about 0.8 eV, as often high as low. MgO's was about 3 eV too low, and that of an oxide of Al and Ti 1.5 eV too high. So a change in the barrier for electrons between insulators was no better than predicting none. Where our DFT code holds a lanthanide's 4f shell in the core, it uses pslibrary's PAW files with an added f projector. That projector was set by agreement with VASP, so a repeat in VASP isn't wholly independent.", "caveats": ["The learned potential treated Ho as Y. DFT has Ho with its 4f shell in the core, so the edges leave out any 4f levels.", "By our own rule, a cell is partly crystallised if its cations' strongest Bragg peak is over half a perfect crystal's. Glassy ones have 0.15 to 0.4 of it, and some lie between.", "The hybrid's gaps of these glasses can miss those of real films by about 2 eV either way. Silica's is 9.9 eV against a measured 8.9 (Afanas'ev and Stesmans, 2000), and MgO's barriers on GaN are 2.3 eV for holes and 0.1 for electrons, against a measured 1.2 and 2.8 (Supardan and colleagues, 2019)."], "percent_of_stacks_with_a_gap": 100.0, "channel_gap_ev": 3.154, "values": {"electron_barrier_ev": 1.572, "hole_barrier_ev": 1.341, "insulator_gap_ev": 6.066, "density_g_cm3": 7.205, "optical_permittivity": 3.499}, "standard_errors_of_sampling": {"electron_barrier_ev": 0.108, "hole_barrier_ev": 0.088, "insulator_gap_ev": 0.091, "density_g_cm3": 0.064, "optical_permittivity": 0.022}, "partly_crystallised_but_counted_with_the_rest": {"stacks": "0 of 10", "cells_of_the_glass": "0 of 6"}, "definitions": "The barrier for holes is the channel's valence edge less the insulator's, and that for electrons is the insulator's conduction edge less the channel's. By our own rule, the glass's valence edge passes over one filled level for every 20 anions, which in oxides usually puts it 0.2 to 0.7 eV under the highest, and with nitrogen can put it further. Its conduction edge passes over up to as many empty levels that are spread over fewer than ten atoms.", "run_times": ["r²SCAN and HSE06 on the channel's crystal in our DFT code (4 atoms): 11 s on 16 vCPUs (Intel Xeon).", "melt, quench and vibrations of the glass with PET-MAD, 6 runs (100 atoms): 816 to 1,020 s each on 4 vCPUs (Intel Xeon).", "r²SCAN relaxation of the glass in our DFT code, 6 runs (100 atoms): 86 to 405 s each on 16 vCPUs (AMD EPYC).", "levels of the glass in our DFT code, once with HSE06 and twice with dielectric-dependent PBE0, 6 runs (100 atoms): 172 to 600 s each on 16 vCPUs (AMD EPYC, Intel Xeon).", "melt and quench of the insulator on the channel with PET-MAD, 10 runs (287 atoms): 659 to 1,986 s each on 16 vCPUs (AMD EPYC, Intel Xeon).", "r²SCAN relaxation of the stack in our DFT code, 10 runs (377 atoms): 459 to 1,254 s each on 16 vCPUs (AMD EPYC, Intel Xeon)."]}